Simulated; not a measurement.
{"formula": "Li2B4O7", "space_group": "I4_1cd", "property": "the electronic and static permittivities, Born charges and optical vibrations at Γ", "method": {"name": "the dielectric response, starting from the crystal as relaxed in r²SCAN0", "program": "our DFT code", "run_in": "r²SCAN0", "as_run": ["Our DFT code calculated the response to a field and the vibrations at Γ by perturbation theory in r²SCAN0, for the relaxed crystal. The force constants come from a coarser k-mesh than usual, and are corrected by the change that r²SCAN shows between the two."], "by_quantity": ["birefringence: r²SCAN0, of the electrons alone, at long wavelengths; in size", "refractive index: r²SCAN0, of the electrons alone, at long wavelengths"], "in_general": "Perturbation theory gives the electronic permittivity and, except in most magnets, the Born charges. Where it can't take the ground state's functional, another stands in. Harmonic vibrations give the ions' part. Against measurements, r²SCAN's electronic permittivity was typically 5% off (HSE06's 2%), at worst 31% high or 66% low, and the top frequency 3%. Across 120 crystals, r²SCAN's static permittivity was typically 4% off below 20, and 21% above. Our DFT code gives the electrons' response and force constants. A repeat uses VASP. Our own scripts take slopes where runs give only forces or Berry phases, impose symmetry and sum rules, find the modes, and apply Gonze and Lee's formulas."}, "notes": ["Our DFT code calculated the response to a field and the vibrations at Γ by perturbation theory in r²SCAN0, for the relaxed crystal. The force constants come from a coarser k-mesh than usual, and are corrected by the change that r²SCAN shows between the two."], "values": {"electronic_permittivity": 2.42, "static_permittivity": 5.9, "refractive_index": 1.555, "birefringence": 0.05, "lowest_optical_vibration_at_Γ_in_cm⁻¹": 101, "highest_vibration_at_Γ_without_the_longitudinal_shift_in_cm⁻¹": 1550, "highest_vibration_at_Γ_with_the_longitudinal_shift_in_cm⁻¹": 1550}, "structure": {"cell": {"a": 9.395, "c": 10.413}, "sites": [["Li", "16b", 0.1575, 0.1732, 0], ["B", "16b", 0.052, 0.1129, 0.7413], ["B", "16b", 0.0851, 0.3317, 0.6095], ["O", "8a", 0, 0, 0.162], ["O", "16b", 0.058, 0.3442, 0.0892], ["O", "16b", 0.069, 0.1775, 0.3135], ["O", "16b", 0.1357, 0.2193, 0.6755]], "relaxed_in": "r²SCAN0", "starting_structure": "a measured one from the Crystallography Open Database"}, "notes_on_the_results": {"notes": ["Electronic permittivity ε∞, with the ions held: 2.47 in the plane of a and b and 2.31 along c, with a mean of 2.42. Well below the gap and above the vibrations, the mean gives a refractive index of 1.555, and the birefringence is 0.050, with the lower index for a field along c.", "Born charges in e, as means over directions, with their range over an element's sites: Li +1.11, B +2.07 to +2.38, O −1.63 to −1.57.", "Static permittivity, with the ions free and the cell held: 6.02 in the plane of a and b and 5.75 along c, with a mean of 5.93. Of the 3.51 that the ions add to the mean, 0.38 comes from the vibration at 219 cm⁻¹ (kinetic energy 59% Li and 40% O), 0.33 from that at 135 cm⁻¹ (75% O and 15% B) and 0.29 from that at 277 cm⁻¹ (45% O, 43% Li and 12% B). The polar vibrations' mean frequency, weighted by what each adds and taken over inverse squares, is 270 cm⁻¹.", "Optical vibrations at Γ, without the longitudinal shift, run from 101 to 1550 cm⁻¹, and number 153. The lowest one's kinetic energy is 70% O and 28% B, and the highest one's 68% B and 32% O. With the field that a long polar wave brings, the polar vibrations reach 1538 cm⁻¹ at most, so the highest frequency is still the 1550 of one that isn't polar."]}, "run_times": {"this_calculation": ["Our DFT code, r²SCAN0 DFPT Γ-point phonons with their ground state (52 atoms, 2×2×2 k-mesh): 78 min on 16 vCPUs (AMD EPYC).", "Our DFT code, r²SCAN DFPT Γ-point phonons with their ground state, 2 runs (52 atoms): 6.0 min (2×2×2 k-mesh) and 10 min (3×3×3 k-mesh) on 16 vCPUs (AMD EPYC).", "Our DFT code, r²SCAN0 single point (52 atoms, 2×2×2 k-mesh): 49 s on 16 vCPUs (Intel Xeon).", "Our DFT code, r²SCAN0 DFPT permittivity and Born charges with their ground state (52 atoms, 2×2×2 k-mesh): 7.2 min on 16 vCPUs (Intel Xeon).", "Together these used 27 vCPU-hours."]}}